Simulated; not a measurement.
{"formula": "Na2BeB2O5", "space_group": "C2/c", "property": "point defect", "of": {"defect": "interstitial B"}, "method": {"name": "r²SCAN supercell at one k-point, searched from several starting structures in PBEsol, corrected for its size, and set against HSE06's band edges", "program": "VASP 6.6.1, with our DFT code for the band edges and the permittivity, and pydefect 0.10.1 for the correction"}, "notes": ["The remaining notes are on the crystal's structure and ground state.", "The gap in r²SCAN is typically 20 to 30% too narrow, by our tests."], "caution": "Some of these results are doubtful; see the notes after them.", "structure": {"cell": {"a": 5.782, "b": 8.143, "c": 8.868, "beta": 100.28}, "sites": [["Na", "8f", 0.0148, 0.1948, 0.0749], ["Be", "4e", 0, 0.7904, 0.25], ["B", "8f", 0.1652, 0.4928, 0.6768], ["O", "4e", 0, 0.4267, 0.25], ["O", "8f", 0.1559, 0.3277, 0.6588], ["O", "8f", 0.1697, 0.0888, 0.8722]], "relaxed_in": "r²SCAN", "starting_structure": "a measured one from the Crystallography Open Database"}, "values": {"host_band_gap_eV": 6.76, "stable_charges": [3, 1, 0, -1], "further_charges_may_be_stable": true, "transition_levels": [{"charges": "+3/+1", "above_valence_band_eV": 3.22, "below_conduction_band_eV": 3.54}, {"charges": "+1/0", "above_valence_band_eV": 4.63, "below_conduction_band_eV": 2.13}, {"charges": "0/-1", "above_valence_band_eV": 4.95, "below_conduction_band_eV": 1.81}], "formation_energy_with_fermi_level_at_valence_band_top_eV": {"+3": -6.72, "+1": -0.27, "0": 4.36, "-1": 9.31, "-2": 16.36}, "formation_energy_with_fermi_level_in_mid_gap_eV": 3.11, "growth_for_these_energies": {"favours_the_defect": "most", "chemical_potentials_from_elements_at_0_K_eV": {"B": -0.09}, "in_equilibrium_with": ["solid BeO from the Materials Project", "solid B₆O from the Materials Project", "solid Na₄B₂O₅ from the Materials Project"]}, "opposite_growth": {"chemical_potentials_from_elements_at_0_K_eV": {"B": -5.53}, "in_equilibrium_with": ["O₂ gas at 1000 K and 1 bar", "solid BeO from the Materials Project", "solid Na₄B₂O₅ from the Materials Project"], "adds_to_formation_energy_eV": 5.44}, "unpaired_electrons": {"+3": 0, "+1": 0, "0": 1, "-1": 0}, "capture_of_a_carrier": {"charge_before": 0, "captures": "hole", "zero_phonon_line_eV": 4.63, "relaxation_energy_eV": 1.21, "mean_phonon_energy_meV": 138, "huang_rhys_factor": 8.8, "classical_barrier_to_nonradiative_capture_eV": 2.41, "emission_peak_if_radiative_eV": 3.42, "emission_width_at_300_K_eV": 0.97}}, "ground_state": {"method": "r²SCAN", "program": "our DFT code", "energy_above_hull_meV_per_atom": 0, "magnetic_order": "none"}, "notes_on_the_results": {"notes": ["Charges from +3 to −3 were calculated, in a supercell of 80 atoms whose images lie 9.7 Å apart. There, at one mean-value k-point, away from Γ, VASP relaxed about 80 defect structures with PBEsol, and then, with r²SCAN, the best at each charge that the defect held. A relaxation stops, often at its first step in the second functional, once it is predicted to gain under 4 meV more in the first or 8 meV in the second, and that gain is counted. One that runs out of steps may have up to 50 meV left. The size correction (after Kumagai and Oba) uses a static permittivity of 4.6 to 6.1 by axis.", "Aligned by the mean electrostatic potential, HSE06's valence-band top lies 0.84 eV below r²SCAN's, and its conduction-band bottom 0.29 eV above r²SCAN's, whose gap is 5.63 eV with the supercell's settings. Unless it is said below, a deep level stays put while those edges move, so its depth changes by that edge's shift.", "The level (+3/+1) takes more than one electron at once (negative U), and there the charge +2 lies 1.08 eV higher.", "At a charge of +3, it has 4 O at 1.46 to 1.57 Å, and one Be atom has moved 2.7 Å away from it. At a charge of +1, it has 2 O at 1.32 to 1.47 Å, and one O atom has moved 1.1 Å off its site. At a charge of 0, with one unpaired electron and 47% of the atoms' spin on one B, it has 2 O at 1.38 to 1.57 Å and 1 B at 1.61 Å, and one O atom has moved 1.2 Å off its site. At a charge of −1, it has 1 O at 1.40 Å and 1 B at 1.66 Å, and 3 O atoms have moved 0.6 to 0.8 Å off their sites.", "From its element at 0 K, whatever else that would form, it costs 0.09 eV less.", "At a charge of 0 the defect can capture a hole from the valence-band top, which frees 4.63 eV. The atoms then move, and give 1.21 eV to phonons, so the emission peaks at 3.42 eV. Of that relaxation, 0.49 eV is the correction for the cell's size, mostly for the ions' polarisation beyond it. The motion and its forces are only those within the cell. By the forces that set off that motion, the phonons' mean energy is 138 meV, and so the Huang–Rhys factor is 8.8. That makes the band 0.96 eV wide at half its height in the cold, and 0.97 eV at 300 K. The two states' parabolas cross 2.4 eV up, which is the classical barrier to capture without light. Any error in HSE06's gap passes into these energies. Stiff modes rule the phonons' mean energy, so the Huang–Rhys factor is a lower bound. The hole is taken from its band's edge, though by this method it first traps itself in this crystal, by 1.08 eV, which would lower the zero-phonon line by as much. In our tests in GaN, this method's emission peaks were 0.15 to 0.9 eV too low.", "At charges of +3, +1, −1 and −3, 25 of the structures began with this B exchanged with a nearby Na or Be. At least one of those runs didn't settle, or rearranged the whole cell, and is left out. None of those structures led to a form of this defect that holds its charge and is clearly lower than the states that are given. Once this B has the site of one Na or Be, and that atom lies about 3.2 Å away or more, the two are taken as separate defects, and aren't counted here. In PBEsol such a pair lies below the structure that is counted, by about 0.3 eV at +3, with the Be 5.2 Å away. So there, and perhaps at other charges, the defect is only metastable. Once it has parted, its energies, levels and stable charges would be those two defects', and not these.", "With the Fermi level at the valence-band top, the formation energy is −2.42 eV at a charge of +2 and 24.10 eV at −3. By these runs those charges are never stable, and in a larger cell the defect may not keep −3.", "O₂ is taken as no richer than at 1000 K and 1 bar, and all else is at 0 K. With the Fermi level less than 2.24 eV above the valence-band top its energy is below zero, so it would form until it had pushed the Fermi level back.", "The size correction reaches 3.2 eV, so the energy at a charge of +3 is less sure. Each charge's spin was chosen at a k-point that splits degenerate levels, and in PBEsol unless another came close there, so a higher one may be the true one. Only its likeliest places were calculated, so a lower one may have been missed. At a charge of +3 it has pushed one Be so far that it may have taken that atom's site, and left that atom as the interstitial. The two may then cost less apart. Only the nearest neighbours are listed, so longer bonds may be left out. HSE06 often makes so wide a gap too narrow, by a few tenths of an eV or, in the widest, by over 2 eV, so levels may lie further from one edge or both than is given, and one just inside the true gap may be missed. The edges' error also passes into the formation energies of charged states, and of those with a shallow or localised carrier.", "The search started with this B in the crystal's open spaces, in a bond, and sharing a site with an atom of each element, though the outermost charges may have begun only in the open spaces. Where that left a charge with several likely forms, r²SCAN relaxed each, and chose among them. A lower form that none of the starts leads to isn't ruled out."], "on_the_method": {"known_error": "This sort of defect wasn't checked systematically, but donors' levels deeper than 0.1 eV were 0.4 eV from measured ones on average, and anion vacancies' 0.6 eV; formation energies were 0.5 eV off for Schottky and Frenkel pairs, nearly all in halides, and a like calculation of neutral oxygen vacancies was 0.8 eV off."}}, "run_times": {"this_property": ["Our DFT code, r²SCAN single point (20 atoms, 42 k-points): 16 s on 4 vCPUs (Intel Xeon).", "Our DFT code, HSE06 single point with band energies (20 atoms, 30 k-points, bands at 2 k-points): 78 s on 16 vCPUs (Intel Xeon).", "Our DFT code, r²SCAN single point with band energies (20 atoms, 108 k-points, bands at 4 k-points): 22 s on 4 vCPUs (Intel Xeon).", "Our DFT code, r²SCAN DFPT Γ-point phonons, permittivity and Born charges with their ground state (20 atoms, 42 k-points, further k-points of its own for the field's response): 41 s on 16 vCPUs (Intel Xeon).", "pydefect, finite-size charge corrections, 96 runs: 1 to 6 s each on 4 vCPUs, summing to 4.8 min.", "Its runs, timed or not, include those on the perfect crystal, and any on an element, but not those behind its hull of competing phases."]}}